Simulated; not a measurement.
{"film": "amorphous In–Zn oxide (In:Zn = 1:2)", "defect": "an oxygen vacancy", "method": "Plane-wave PAW DFT in VASP 6.6.1, with the potentials In_d, Ga_d_GW, Zn, O and H, at 450 eV, in a periodic amorphous cell of about 72 metal atoms, made self-consistent at the one k-point (¼, ¼, ¼). Each run begins with a rough one in PBEsol, which in a charged cell gives a BRMIX warning, as it starts from neutral atoms. Every run is a single point at a structure that r²SCAN relaxed in our DFT code, in a cell that a learned potential had quenched. A defect's structure is a minimum from a search about one site. It needn't be the lowest there, nor its charge the stable one. The cell has one defect for about 100 O, and a uniform background cancels any charge. Its O are matched to the perfect film's by the least movement, which also names any vacant site, and a distance from the defect is from the nearest of that site and its H. The O K edge is the absorption of X-rays by one O's 1s electron, in the dipole approximation, as the mean of three polarisations. The cell is made self-consistent, without spin, with a whole 1s electron or half of one taken from that O and from the cell, in the meta-GGA r²SCAN or LAK. With that density held, the empty levels are found at four special k-points. A line's energy is its level, plus the cost in total energy of the whole hole in the same functional, plus one constant for each method, which puts crystalline ZnO's highest peak at 537.6 eV, the median of seven published spectra, which span 1.1 eV. Lines are Gaussians, 1 eV wide at half height, and there are no vibrations or excitations of a second electron. Everything is for 528 to 548 eV. The edge is where the cross-section first reaches 0.25 Mb, the mean energy is weighted by it, and a peak is a maximum that stands out by 3% of the highest. An initial-state shift is the depth of r²SCAN's 1s level with no hole, less the mean in the perfect cell. For that, the levels of the half of the atoms that lie furthest from the defect are aligned with the perfect cell's. The O is the hydroxyl's, or at a vacancy the one within 4 Å whose level the vacancy changes most, up or down. It's compared with the O at the same site of the perfect film. A film's spectrum would be the mean over all its O. The initial-state shifts aren't corrected for the charged defect's periodic images or background. In, Ga and Zn count as bonded to O within 2.65, 2.35 and 2.5 Å, and to H within 2.45, 2.2 and 2.25, and H to O within 1.3.", "film's_making": "The film is modelled by 7 cubic, periodic and stoichiometric cells of 156 atoms, with no surface and no hydrogen of their own. A learned potential cooled each from a melt, at 10 K/ps from 1,900 to 700 K, at no pressure. 1 more of this film's cells was dropped for beginning to crystallise. r²SCAN relaxed the cells to zero pressure, though a cube keeps a shear stress of about 1 GPa, and aged them: it put a vacancy (neutral, and +2) or a proton at each O, or a hydride beside each metal atom, relaxed, undid that and relaxed again, and kept any form that was over 0.04 eV lower with no O–O or metal–metal bond. A wider search can still find lower ones. A sputtered or ALD film isn't made so, and its structure may differ.", "known_errors": "At three sites in r²SCAN with a whole hole, a 3×3×3 mesh in place of the four k-points changed the cross-section by 1% on average, and moved the edge and peaks by at most 0.1 eV, though a faint peak can come or go. No larger cell was tried, and no second code has repeated a spectrum.", "lab_check": "Six measured peaks of crystalline β-Ga₂O₃, In₂O₃ and Mg(OH)₂ were compared with our nearest ones. On the scale that we had fixed beforehand, from the highest peaks of ZnO and MgO, r²SCAN's with a whole hole were 1.0 eV off on average, or 30% of the peaks' spacing, which misses our bar of 15%. That matched different peaks of MgO, so after seeing the spectra we set the scale here on ZnO alone. On it the miss is 0.5 eV (15%) with a whole hole in either functional, which is no fresh test. Half a hole does as well on the oxides, but gives no separate first peak in the hydroxide. The heights weren't checked, and we found no measured spectrum of a film like these or of a defect.", "series": "O K edges: oxygen vacancies in amorphous In–Zn oxide (In:Zn = 1:2)", "cell": {"name": "cell 6, site 146", "atoms_with_no_defect": "In24 Zn48 O84", "side_Å": 12.61, "film's_density_g/cm³": 6.17}, "charge": "+2", "metals_about_the_vacant_site_in_the_perfect_film": "In2Zn2", "atoms_within_4_Å_of_the_defect_or_described_below,_by_their_numbers_in_this_cell,_xyz_in_Å": "the vacant site: 0.00 0.00 0.00; Zn 60: -1.28 0.77 -1.55; O 93: -0.45 2.48 -0.91; Zn 31: 0.78 -2.29 1.21; O 128: -2.59 0.93 -0.07; O 115: -1.44 -1.23 -2.04; In 4: -2.26 -0.30 1.60; O 136: 1.68 -0.76 2.13; In 19: 1.66 2.32 -0.83; O 92: -1.25 -2.10 1.75; Zn 71: 0.22 -2.21 -2.14; O 111: -0.99 0.91 2.83; O 103: 0.26 -3.14 -0.42; In 14: 1.14 1.07 2.85; O 75: 3.25 1.02 0.06; O 143: 1.57 2.77 1.22; O 86: 1.86 1.29 -2.66; Zn 55: 3.30 -0.65 0.96; O 138: 2.18 -1.99 -2.42; O 81: -1.56 1.02 -3.45; In 15: -2.43 3.10 0.33; O 90: 2.89 -2.59 0.81", "about_this_form": ["A wider search in r²SCAN has since found a lower form at this site and charge."], "O": "atom 93", "is": "the most changed O within 4 Å", "neighbours_(and_how_many_O_each_metal_has)": "Zn at 2.00 Å (4 O), In at 2.12 Å (5 O), In at 2.17 Å (5 O), In at 2.42 Å (6 O)", "from_the_defect_Å": 2.68, "in_the_perfect_film": "In at 2.07 Å (5 O), In at 2.16 Å (5 O), In at 2.19 Å (6 O)", "moved_from_there_Å": 0.65, "initial-state_shift_in_r²SCAN_eV": 0.08, "of_which_the_change_from_the_perfect_film_eV": 0.56, "absorption_in_the_perfect_film": {"cross-section_in_Mb_at_every_0.5_eV_from_528_eV": {"r²SCAN, whole hole": "0.00 0.00 0.00 0.01 0.03 0.10 0.26 0.55 0.86 0.96 0.89 0.77 0.61 0.52 0.52 0.51 0.49 0.49 0.48 0.54 0.72 0.86 0.80 0.60 0.47 0.43 0.41 0.40 0.37 0.35 0.35 0.35 0.36 0.38 0.39 0.39 0.40 0.39 0.40 0.44 0.47", "r²SCAN, half a hole": "0.00 0.00 0.01 0.03 0.08 0.18 0.34 0.60 0.85 0.98 1.05 0.92 0.71 0.65 0.63 0.61 0.60 0.55 0.53 0.69 0.90 1.00 0.90 0.73 0.61 0.56 0.54 0.48 0.44 0.42 0.40 0.40 0.43 0.44 0.45 0.45 0.44 0.44 0.46 0.49 0.51", "LAK, whole hole": "0.00 0.00 0.00 0.01 0.04 0.11 0.28 0.58 0.86 0.93 0.85 0.76 0.61 0.52 0.51 0.49 0.48 0.48 0.46 0.51 0.69 0.83 0.77 0.58 0.46 0.41 0.40 0.39 0.37 0.35 0.35 0.34 0.35 0.37 0.38 0.38 0.39 0.38 0.40 0.45 0.47"}, "peaks_in_eV_(and_Mb)": {"r²SCAN, whole hole": "532.4 (0.96), 538.6 (0.87)", "r²SCAN, half a hole": "533.0 (1.05), 538.5 (1.00)", "LAK, whole hole": "532.4 (0.93), 538.6 (0.83)"}, "edge_eV": {"r²SCAN, whole hole": 530.99, "r²SCAN, half a hole": 530.76, "LAK, whole hole": 530.92}, "mean_energy_eV": {"r²SCAN, whole hole": 538.35, "r²SCAN, half a hole": 538.33, "LAK, whole hole": 538.32}}, "absorption_with_the_defect": {"cross-section_in_Mb_at_every_0.5_eV_from_528_eV": {"r²SCAN, whole hole": "0.00 0.00 0.00 0.00 0.01 0.05 0.19 0.51 0.85 0.96 0.88 0.73 0.58 0.52 0.59 0.66 0.62 0.52 0.45 0.44 0.50 0.64 0.70 0.71 0.71 0.68 0.63 0.55 0.51 0.48 0.44 0.41 0.38 0.37 0.34 0.30 0.30 0.33 0.37 0.40 0.42", "r²SCAN, half a hole": "0.00 0.00 0.00 0.01 0.04 0.13 0.29 0.56 0.86 1.02 1.00 0.87 0.69 0.66 0.75 0.78 0.68 0.58 0.50 0.50 0.62 0.73 0.77 0.81 0.83 0.84 0.76 0.68 0.64 0.61 0.57 0.51 0.48 0.44 0.38 0.36 0.37 0.40 0.42 0.45 0.47", "LAK, whole hole": "0.00 0.00 0.00 0.00 0.02 0.08 0.30 0.65 0.85 0.85 0.78 0.67 0.56 0.53 0.60 0.64 0.57 0.48 0.43 0.42 0.49 0.61 0.67 0.68 0.68 0.65 0.61 0.54 0.50 0.47 0.43 0.41 0.37 0.35 0.33 0.29 0.30 0.33 0.37 0.40 0.42"}, "peaks_in_eV_(and_Mb)": {"r²SCAN, whole hole": "532.5 (0.96), 535.5 (0.66), 539.7 (0.71)", "r²SCAN, half a hole": "532.6 (1.03), 535.3 (0.79), 540.3 (0.84)", "LAK, whole hole": "532.2 (0.86), 535.4 (0.64), 539.7 (0.69)"}, "edge_eV": {"r²SCAN, whole hole": 531.11, "r²SCAN, half a hole": 530.89, "LAK, whole hole": 530.92}, "mean_energy_eV": {"r²SCAN, whole hole": 538.44, "r²SCAN, half a hole": 538.49, "LAK, whole hole": 538.39}}, "change_from_the_perfect_film_eV": {"edge": {"r²SCAN, whole hole": 0.12, "r²SCAN, half a hole": 0.14, "LAK, whole hole": 0.0}, "mean energy": {"r²SCAN, whole hole": 0.09, "r²SCAN, half a hole": 0.16, "LAK, whole hole": 0.08}}, "run_times": ["r²SCAN ground state, with core levels and field gradients, in VASP, 2 runs (155 to 156 atoms): 397 to 451 s each on 16 vCPUs (AMD EPYC, Intel Xeon).", "r²SCAN single point with a core hole, and its absorption at that density, in VASP, 2 runs (155 to 156 atoms): 1,374 to 1,570 s each on 16 vCPUs (Intel Xeon).", "r²SCAN single point with half a core hole, and its absorption at that density, in VASP, 2 runs (155 to 156 atoms): 1,426 to 1,631 s each on 16 vCPUs (AMD EPYC, Intel Xeon).", "LAK single point with a core hole, and its absorption at that density, in VASP, 2 runs (155 to 156 atoms): 2,690 to 3,852 s each on 16 vCPUs (AMD EPYC, Intel Xeon).", "LAK ground state, with core levels and field gradients, in VASP, 2 runs (155 to 156 atoms): 445 to 626 s each on 16 vCPUs (AMD EPYC, Intel Xeon)."]}